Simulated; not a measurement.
{"formula": "CH6MnN10", "space_group": "P2_1/c", "property": "magnetic ordering temperature, exchange couplings and magnons", "method": {"name": "r²SCAN linear response, with a classical Monte Carlo", "program": "The DFT code and UppASD 6.0.2", "known_error": "On insulators it came within a fifth of the measured ordering temperature for 10 of 16 in our first test, but within a quarter for only 3 of 11 in a second, where it gave 0.5 to 5 times the measured one."}, "notes": ["The spins are turned slightly, with all the electrons free to relax, and the energy is mapped on E = −Σ J e·e over pairs of unit vectors, so a positive J favours parallel spins.", "The magnons are from linear spin-wave theory without anisotropy.", "The response is on a k-mesh of 18 points, with 1452 empty bands and a smearing of 0.05 eV.", "The Curie–Weiss temperature is much rougher than an ordering temperature, and can have the wrong sign where couplings compete.", "A coupling's neighbours are the number of such pairs that an atom of its first site has, on average.", "With the same couplings, quantum spins S would have mean-field and Curie–Weiss temperatures (S + 1)/S times as large as these classical ones.", "For Cr, Mn, Fe and Ni, r²SCAN's couplings are about 1.1 to 1.7 times too strong (judging by Alaei et al., arXiv:2504.15764). Classical spins order too low, which partly hides that in the temperature.", "The remaining notes are on the crystal's structure and ground state.", "r²SCAN makes azides too stable beside N₂. So an azide can seem stable though the real one would release energy by giving off N₂.", "Without a U, the gap in r²SCAN+rVV10 of a compound with moments on an open d shell can be several times too narrow.", "r²SCAN+rVV10 can choose the wrong magnetic order, or give one to a crystal that really has none."], "caution": "The crystal's structure or ground state is in some doubt; see the notes after the results.", "structure": {"cell": {"a": 6.05, "b": 6.921, "c": 18.27, "beta": 101.86}, "sites": [["Mn", "4e", 0.1329, 0.2441, 0.3829], ["C", "4e", 0.3978, 0.2107, 0.666], ["N", "2a", 0, 0, 0], ["N", "2c", 0, 0, 0.5], ["N", "4e", 0.034, 0.5363, 0.2665], ["N", "4e", 0.0722, -0.0098, 0.4452], ["N", "4e", 0.1102, 0.0665, 0.2852], ["N", "4e", 0.1554, 0.0824, 0.9857], ["N", "4e", 0.1752, 0.5003, 0.3196], ["N", "4e", 0.2292, 0.6941, 0.6448], ["N", "4e", 0.3686, 0.7503, 0.6142], ["N", "4e", 0.4951, 0.7331, 0.9], ["N", "4e", 0.491, 0.1937, 0.4167], ["H", "4e", 0.2366, 0.1371, 0.6484], ["H", "4e", 0.3485, 0.6875, 0.3841], ["H", "4e", 0.3714, 0.1465, 0.1873], ["H", "4e", 0.4574, 0.6003, 0.9194], ["H", "4e", 0.3984, 0.195, 0.0572], ["H", "4e", 0.5112, 0.1275, 0.7084]], "relaxed_in": "r²SCAN+rVV10", "starting_structure": "a measured one from the Crystallography Open Database"}, "values": {"neel_temperature_K": 200, "mean_field_temperature_K": 281, "curie_weiss_temperature_K": -283, "model_keeps_the_order": true, "magnon_bandwidth_meV": 30, "fastest_magnon_speed_km_per_s": 18, "slowest_magnon_speed_km_per_s": 13, "mean_spins_with_what_they_induce_μB": {"Mn": 4.9}, "chief_couplings": [{"pair": "Mn–Mn", "distance_Å": 5.92, "neighbours": 3, "spins": "opposed", "J_meV": -12.3}, {"pair": "Mn–Mn", "distance_Å": 6.02, "neighbours": 1, "spins": "opposed", "J_meV": -11.7}, {"pair": "Mn–Mn", "distance_Å": 6.05, "neighbours": 2, "spins": "opposed", "J_meV": -12.2}]}, "ground_state": {"method": "r²SCAN+rVV10", "program": "dft", "energy_above_hull_meV_per_atom": 297, "magnetic_order": "antiferromagnetic"}, "notes_on_the_results": {"notes": ["In this calculation it is an insulator.", "All of one atom's couplings add up to: Mn +72.5 meV. In such a sum each counts as positive where it favours this order. The model fades them out between 7 and 14 Å, and each sum is of the faded ones, though the chief couplings are given whole. In the model, parallel spins lie 73 meV per spin above this order, with the structure held.", "In the model this order is stable against every small turn, so no spiral, canting or other order lies lower.", "The remaining notes are on the crystal's structure and ground state.", "Its volume ends 7% smaller than in the measured structure from which it began."]}, "run_times": {"this_property": ["r²SCAN single point (144 atoms, 12 k-points, spin-polarised, light settings): 31 s on 16 vCPUs (AMD EPYC).", "r²SCAN single point with exchange couplings (144 atoms, 18 k-points, spin-polarised): 68 min on 32 vCPUs (Intel Xeon).", "UppASD, classical Heisenberg Monte Carlo temperature scan with the model's ground state and spin waves (8 spins and 256 couplings per cell, supercells of some thousands of spins): 25 s on 16 vCPUs (AMD EPYC).", "Together these used 36 vCPU-hours."]}}